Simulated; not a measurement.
{"formula": "AuSn", "space_group": "P6_3/mmc", "property": "electric field gradients and quadrupole couplings", "method": {"name": "r²SCAN", "program": "dft", "known_error": "These runs use's own PAW data, which differ from the ground state's."}, "notes": ["The gradients are for atoms at rest. Vzz is the tensor's principal value of largest size. A coupling is the size of eQVzz/h, for the isotope's tabulated quadrupole moment Q (Stone, IAEA, INDC(NDS)-0833, 2021).", "Spin–orbit coupling is left out, which can move the gradients at and beside Au and Sn. In our tests it moved some heavy elements' by next to nothing, and Bi's in Bi₂Se₃ by over half."], "caution": "Some of these results are doubtful; see the notes after them.", "values": {"sites": {"Au": {"Vzz_1e21_V_per_m2": -10.9, "asymmetry": 0.0, "Vzz_axis": "along c (towards a neighbouring Au)", "isotope": "197Au", "quadrupole_coupling_size_MHz": 144, "highest_NQR_line_MHz": 71.8}, "Sn": {"Vzz_1e21_V_per_m2": 0.66, "asymmetry": 0.0}}}, "structure": {"cell": {"a": 4.355, "c": 5.602}, "sites": [["Au", "2a", 0, 0, 0], ["Sn", "2c", "1/3", "2/3", 0.25]], "relaxed_in": "r²SCAN", "starting_structure": "a measured one from the Crystallography Open Database"}, "ground_state": {"method": "r²SCAN", "program": "dft", "energy_above_hull_meV_per_atom": 0, "magnetic_order": "none"}, "notes_on_the_results": {"notes": ["By Löwdin's projections in the DFT code, Au's d orbitals hold 9.62 electrons, and dxy + dx²−y² − (dxz + dyz)/2 − dz² is 0.00, with z along the axis of Vzz. These counts move charge from anions to cations, so they compare only between sites with like neighbours, and to about 0.03 electron. A positive imbalance makes Vzz more positive, but uneven p orbitals, which aren't counted, often outweigh it.", "The gradient at Au is less sure than the known error says. Those of linear gold(I) were 11 to 38% too small, and those of square-planar gold(III) up to 1.9 mm/s off, most of all where the measured one is near zero.", "At Sn, a coarser mesh of k-points may change the gradient by up to a quarter, or by 0.04 × 10²¹ V/m² where it is small."]}, "run_times": {"this_property": ["r²SCAN single point with electric field gradients (4 atoms, 13,520 k-points): 61 s on 4 vCPUs (Intel Xeon).", "r²SCAN single point with electric field gradients on a coarser k-mesh as a check (4 atoms, 5,415 k-points): 35 s on 4 vCPUs (Intel Xeon).", "r²SCAN single point (4 atoms, 2,700 k-points): 19 s on 4 vCPUs (Intel Xeon).", "Together these used 7.7 vCPU-minutes."]}}